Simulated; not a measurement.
{"formula": "CaLaCuGaO5", "space_group": "Cm", "property": "orbital make-up of the electronic states", "method": {"name": "r²SCAN+U (U = 3 eV on Cu), with Löwdin's projections of the states", "program": "our DFT code", "known_error": "In our tests on eleven compounds of Cr to Ni, VASP's U, which acts on other orbitals than our DFT code's, gave the d states 1 to 9 points more of the valence edge, in one made the lowest empty state another band's, and moved the d states' centre up by up to 0.4 eV and the anion's p down by up to 0.6 in the five where those were compared, while another choice of orbitals often changes a share by 10 to 60% of itself."}, "notes": ["Our DFT code projects the states on free atoms' orbitals, made orthogonal by Löwdin's method, and our own script averages over energy, so counts and shares are approximate.", "A shell's centre is the mean energy of the middle 80% of its filled states, over all its element's atoms, and its marks are the means around their 10% and 90% points. Its count includes its share of the bonds, so a formally empty shell has one too.", "What a shell has below the lowest energy that is counted, as in the 2s bands of N, O and F, is left out, so its count can be short.", "Energies are from the valence-band top, and states are counted down to −12 eV, or −17 for Ga 4s. A shell may have gaps between its marks, so its centre is a mean and needn't be a level. Weight in a distant band can pull a mark far out, and the centre too.", "The U lowers the filled states of the shell that it acts on and raises the empty ones, so these figures depend on its size.", "The shares of the highest filled and the lowest empty state are means over any states that are degenerate with them. Those within 0.3 eV can differ, since a flatter band nearby can outweigh that state.", "The rest of the states lies in shells that aren't named, such as most elements' outer s, or in no orbital, as between the atoms. Most metals' empty p shells aren't projected on, so their neighbours' counts and shares take in part of that weight.", "The empty d shell of Ca is projected on for the shares, and not for the counts.", "The d shells of Ca and La are wide enough to take in part of the neighbours' states, so their weight in the filled states can be too high.", "The f shell of La is empty in the free atom, so its count is mixed in from other states, and its weight in the filled states depends much on the projection.", "The remaining notes are on the crystal's structure and ground state.", "In our tests on ten oxides and oxychlorides of divalent Cu, the gap in r²SCAN with a U missed measured ones by 0.4 eV on average, and was from 1.0 too narrow to 0.4 too wide.", "r²SCAN+U can choose the wrong magnetic order, or give one to a crystal that really has none."], "caution": "The crystal's structure or ground state is in some doubt; see the notes after the results.", "values": {"filled_shells": {"La 5d": {"electrons_per_atom": 1.2, "centre_eV": -3.49, "lower_mark_eV": -5.6, "upper_mark_eV": -1.8}, "La 4f": {"electrons_per_atom": 0.2, "centre_eV": -2.52, "lower_mark_eV": -4.9, "upper_mark_eV": -1.3}, "Cu 3d": {"electrons_per_atom": 9.2, "centre_eV": -3.58, "lower_mark_eV": -5.6, "upper_mark_eV": -1.3}, "Ga 4s": {"electrons_per_atom": 0.5, "centre_eV": -6.37, "lower_mark_eV": -7.7, "upper_mark_eV": -4.4}, "Ga 4p": {"electrons_per_atom": 0.8, "centre_eV": -4.09, "lower_mark_eV": -5.4, "upper_mark_eV": -2.5}, "O 2p": {"electrons_per_atom": 5.0, "centre_eV": -2.95, "lower_mark_eV": -5.5, "upper_mark_eV": -1.3}}, "shares_within_0.3_eV_of_the_valence_band_top_percent": {"O 2p": 70, "Cu 3d": 24, "the rest": 4}, "shares_within_0.3_eV_of_the_conduction_band_bottom_percent": {"Cu 3d": 66, "O 2p": 21, "La 4f": 1, "the rest": 11}, "shares_of_the_highest_filled_state_percent": {"O 2p": 75, "Cu 3d": 21, "the rest": 3}, "shares_of_the_lowest_empty_state_percent": {"Cu 3d": 67, "O 2p": 18, "La 4f": 1, "the rest": 13}}, "structure": {"cell": {"a": 7.653, "b": 16, "c": 5.309, "beta": 133.71}, "sites": [["Ca", "4b", 0, 0.1413, 0], ["La", "4b", 0.0457, 0.3537, 0.0386], ["Cu", "4b", 0.0263, 0.2491, 0.5171], ["Ga", "2a", 0.0871, 0, 0.6132], ["Ga", "2a", 0.4597, 0, 0.4795], ["O", "2a", 0.1472, 0, 0.0244], ["O", "2a", 0.4038, 0, 0.7813], ["O", "4b", 0.0996, 0.4003, 0.5481], ["O", "4b", 0.2712, 0.2406, 0.0155], ["O", "4b", 0.2774, 0.241, 0.518], ["O", "4b", 0.459, 0.4002, 0.3977]], "relaxed_in": "r²SCAN+U (U = 3 eV on Cu)", "starting_structure": "a calculated one from the Alexandria database"}, "ground_state": {"method": "r²SCAN+U", "program": "our DFT code", "energy_above_hull_meV_per_atom": 40, "magnetic_order": "antiferromagnetic"}, "notes_on_the_results": {"notes": ["The remaining notes are on the crystal's structure and ground state.", "The electrons with a U may settle in several states, and this is the lowest that a search found in this cell."]}, "run_times": {"this_property": ["Our DFT code, r²SCAN+U single point with density of states, 2 runs (18 atoms, 5×5×5 k-mesh, 11×11×11 k-mesh for the density of states, spin-polarised): 6.3 min each on 16 vCPUs (AMD EPYC).", "Of these, the runs added for the analysis of the shells (methods run: r²SCAN+U) used 1.7 vCPU-hours.", "Of these, the runs added for the analysis of the band edges (methods run: r²SCAN+U) used 1.7 vCPU-hours.", "A calculation may also rest on runs that weren't added for it."]}}